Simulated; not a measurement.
{"material": "amorphous Sb₁₈As₈Te₄₇Se₂₇", "nominal_atomic_percent": {"As": 8.0, "Sb": 18.0, "Se": 27.0, "Te": 47.0}, "how_its_cells_were_made": "A learned potential (a NEP) cooled 6 melts of about 100 atoms (starting temperature 1200 K) at 0.7 K/ps, under 0.3 GPa, and another, PET-MAD, annealed them. VASP, in r²SCAN+rVV10 without spin, then relaxed each glass's atoms and volume at 0 K. The melts were cooled under a load, which was chosen to bring six trial glasses near their measured densities. So fast a quench leaves more disorder than a real glass has, and the composition may really crystallise or unmix.", "cell": "Number 2 of 6. One cell's values scatter about the glass's.", "atoms_in_the_cell": {"As": 8, "Sb": 18, "Se": 27, "Te": 47}, "structure": {"method": "A learned potential's quench, last relaxed in r²SCAN+rVV10 by our DFT code.", "cubic_cell_side_angstrom": 14.963, "positions_angstrom": {"As": [[13.52, 9.87, 3.63], [6.07, 3.07, 11.32], [8.48, 5.63, 11.85], [11.47, 4.25, 13.92], [11.58, 1.0, 4.88], [8.11, 0.29, 10.83], [2.0, 3.75, 2.22], [3.29, 7.86, 8.86]], "Sb": [[1.07, 2.16, 13.99], [4.37, 6.37, 3.91], [0.87, 3.78, 6.12], [2.67, 13.63, 10.9], [10.95, 3.29, 7.46], [12.14, 5.78, 10.47], [10.32, 12.03, 3.93], [7.79, 0.71, 4.09], [1.66, 11.08, 8.14], [4.08, 14.84, 14.6], [3.82, 1.52, 5.98], [7.9, 5.12, 4.91], [14.05, 14.2, 9.12], [6.83, 6.69, 1.1], [6.65, 11.16, 4.52], [5.88, 12.26, 11.94], [7.61, 12.86, 7.84], [2.43, 10.17, 2.52]], "Se": [[8.11, 12.04, 2.55], [8.76, 10.69, 5.93], [5.49, 8.42, 2.56], [9.71, 14.62, 5.58], [1.63, 14.51, 13.58], [0.45, 4.79, 3.77], [0.65, 1.81, 1.68], [6.02, 6.65, 5.88], [11.37, 9.87, 2.67], [7.51, 4.36, 9.9], [1.22, 1.26, 5.59], [5.73, 11.17, 8.68], [12.65, 1.2, 7.0], [10.02, 3.71, 12.03], [6.0, 4.67, 2.66], [5.26, 14.87, 12.29], [6.19, 13.5, 5.74], [0.35, 12.37, 10.56], [8.31, 12.84, 11.22], [3.19, 13.17, 8.19], [2.67, 9.75, 10.19], [3.79, 12.17, 3.46], [3.47, 4.11, 6.12], [13.38, 4.87, 12.56], [13.02, 4.11, 8.75], [10.15, 0.44, 9.63], [2.12, 8.72, 4.78]], "Te": [[11.02, 13.89, 1.54], [3.74, 9.86, 6.45], [14.96, 11.77, 2.35], [10.45, 8.01, 5.83], [6.3, 0.21, 8.92], [0.96, 5.25, 0.23], [0.2, 10.47, 13.46], [7.77, 1.58, 0.39], [11.8, 4.23, 4.84], [3.91, 4.05, 9.91], [9.29, 2.55, 2.45], [4.39, 1.25, 3.2], [11.62, 12.41, 9.05], [9.25, 9.24, 10.14], [11.66, 9.55, 12.03], [13.35, 12.28, 14.67], [12.29, 1.89, 14.78], [3.3, 11.2, 14.32], [3.36, 6.41, 11.22], [6.83, 8.84, 8.58], [9.95, 7.17, 14.27], [9.2, 6.14, 7.46], [11.29, 0.62, 12.39], [3.84, 2.71, 14.44], [13.82, 8.35, 14.61], [12.9, 9.82, 9.54], [6.41, 4.8, 13.3], [2.0, 0.77, 9.16], [9.5, 6.75, 2.02], [7.09, 2.64, 6.12], [1.3, 3.1, 10.62], [12.66, 11.21, 6.52], [7.09, 9.01, 11.9], [0.79, 7.28, 7.92], [11.6, 12.44, 12.43], [14.52, 7.82, 2.25], [14.55, 13.1, 5.89], [6.07, 11.88, 14.78], [3.85, 8.57, 13.51], [13.31, 14.34, 3.68], [14.61, 7.33, 10.45], [8.17, 9.45, 14.49], [3.19, 6.98, 0.74], [2.41, 14.38, 2.72], [9.12, 14.22, 14.48], [13.88, 1.06, 11.3], [12.85, 6.66, 5.61]]}}, "density": {"method": "The volume that VASP's r²SCAN+rVV10 gave after the learned potential's quench.", "known_error": "It was about 4% under the measured density in 32 chalcogenide glasses and films.", "g_per_cm3": 5.41}, "thermal_conductivity": {"method": "Calculated by the harmonic theory of Allen and Feldman, in r²SCAN+rVV10 without spin, by our plane-wave PAW DFT code. That relaxed the cell's atoms again at its volume, to 0.003 eV/Å, and found its force constants by perturbation theory, at 300 eV and Γ. They were interpolated to 4×4×4 wavevectors, with the long-ranged forces of the Born charges. A mode's diffusivity sums its couplings to the others by the heat flux, and we gave that sum's delta function a Gaussian's standard deviation of 0.29 meV, which is four spacings of the lower half of the modes. The modes have Bose–Einstein statistics, and the structure is frozen at every temperature. Anharmonicity, the long free paths of sound waves, any electrons' heat and a film's interfaces are left out.", "known_error": "It usually reads low, and it failed its check on changes. For about 35 chalcogenide glasses and films at room temperature, it gave a median of about 0.75 of the measured value, and 0.6 to 1.15 for eight in ten. Most bulk selenides read about 0.7, as did Ge₂Sb₂Te₅, the best-measured film, while one laboratory's films and two Te-rich glasses mostly read high. It followed the changes among bulk Ge–Ga–Se glasses, but among like tellurides it did worse than assuming none. Other temperatures are unchecked, and many such glasses soften or crystallise below 600 K.", "cautions": ["Some of these results are doubtful; see the notes after them."], "at_300_k_w_per_m_k": 0.146, "along_x_y_and_z_at_300_k_w_per_m_k": [0.15, 0.152, 0.136], "by_temperature_w_per_m_k": {"100 K": 0.137, "150 K": 0.143, "200 K": 0.145, "250 K": 0.146, "300 K": 0.146, "400 K": 0.147, "500 K": 0.147, "600 K": 0.147}, "notes_on_the_results": {"cautions": ["In this cell, some interpolated modes away from Γ are imaginary, and are left out.", "In this cell, halving or doubling the Gaussian changes the value at 100 K by 10%."]}}, "dielectric_response": {"method": "Perturbation theory in r²SCAN+rVV10 by our DFT code, on one shifted k-point, with the ions' part from the harmonic modes at Γ. One soft mode can dominate that part in a cell.", "known_error": "These weren't checked against measurements, and defect levels in a quenched cell's gap can inflate them. In 99 chalcogenide cells the electronic constant was a median 6% above that of a method in VASP, and the static one 9%. In this cell, the program warned that the k-points may be too few for this response.", "electronic_dielectric_constant": 16.2, "static_dielectric_constant": 45.4, "mean_born_charges_e": {"As": 1.77, "Sb": 3.26, "Se": -2.01, "Te": -0.4}}, "run_times": ["r²SCAN+rVV10 relaxation, perturbation theory with a field and Allen–Feldman sums in our DFT code (100 atoms): 3,489 s on 16 vCPUs (AMD EPYC)."]}